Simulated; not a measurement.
{"formula": "NaNi2IO6", "space_group": "R3", "property": "magnetic ground state among collinear orders", "method": {"name": "r²SCAN+U (U = 2.4 eV on Ni)", "program": "dft", "known_error": "On oxides and halides with a U in our tests, it told rightly whether a magnet has a net moment or is an antiferromagnet in 158 of 184, missed measured ordered moments by 0.3 μB on average, and gave an order to 10 of 11 that really have none. Its competing phases and elements may have used any of our builds. Put on one zero, their energies agreed within 0.13 meV per atom in nine of ten, but about one magnetic run in fifty ended in another state."}, "notes": ["The moments are spins alone, and a site's is that within a sphere whose radius is about 0.4 of its atom's shortest bond.", "A label such as Ni1 counts that element's sites, in the structure's order.", "The values with spin–orbit coupling rest on a further run, with no atom moved and the spins started along c. All the others leave it out.", "In our tests on oxides of divalent Mn or Ni, the gap in r²SCAN with a U was mostly too narrow, by up to 1.8 eV."], "caution": "Some of these results are doubtful; see the notes after them.", "structure": {"cell": {"a": 5.193, "c": 14.294}, "sites": [["Na", "3a", 0, 0, 0], ["Ni", "3a", 0, 0, 0.2016], ["Ni", "3a", 0, 0, 0.7139], ["I", "3a", 0, 0, 0.5183], ["O", "9b", 0.0258, 0.3496, 0.1163], ["O", "9b", 0.0689, 0.6993, 0.2688]], "relaxed_in": "r²SCAN+U (U = 2.4 eV on Ni)", "starting_structure": "a calculated one from the Alexandria database"}, "values": {"magnetic_order": "ferrimagnetic", "kind_of_order_is_decided_in_this_method": true, "net_moment_μB_per_formula_unit": 0.0, "site_moments_μB": {"Ni1": 1.67, "Ni2": -1.7}, "with_spin_orbit": {"sizes_of_spin_moments_μB": {"Ni": 1.68}}, "without_it_on_the_same_k_points": {"sizes_of_spin_moments_μB": {"Ni": 1.69}}, "list_of_orders": [{"order": "the ground state's order (spins opposed in all of the Ni1–Ni2 pairs at 3.73 Å and all at 3.94 Å)", "energy_meV_per_magnetic_atom": -26}, {"order": "spins opposed in none of the Ni1–Ni2 pairs at 3.73 Å and all at 3.94 Å", "energy_meV_per_magnetic_atom": -23}, {"order": "spins opposed in 1/3 of the Ni1–Ni2 pairs at 3.73 Å and 2/3 at 3.94 Å", "energy_meV_per_magnetic_atom": -17.6}, {"order": "spins opposed in 2/3 of the Ni1–Ni2 pairs at 3.73 Å and 2/3 at 3.94 Å", "energy_meV_per_magnetic_atom": -17.2}, {"order": "parallel spins", "energy_meV_per_magnetic_atom": 0}]}, "ground_state": {"method": "r²SCAN+U", "program": "dft", "energy_above_hull_meV_per_atom": 0}, "notes_on_the_results": {"notes": ["By their coarse meshes of k-points, the list's energies can be several meV off.", "Its opposed Ni moments are equal, as in an antiferromagnet, and it counts as ferrimagnetic only because no symmetry relates their sites. Spins are opposed in all of the Ni1–Ni2 pairs at 3.72 Å and in all at 3.94 Å. The pairs that O bridges at over 140° are Ni–O–Ni at 3.94 Å (141°), all opposed.", "This is the lowest state found from nine collinear starts. The list's distances and energies, per Ni, are from rougher runs with fewer k-points, on the structure relaxed from parallel spins. With the two compared states relaxed and with the full k-points, this state lies 28 meV per Ni below parallel spins. The list leaves out further states, from −10.6 up."]}}